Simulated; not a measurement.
{"formula": "SrCa3Pt4", "space_group": "P4/mmm", "property": "relaxed structure and formation energy", "method": {"name": "r²SCAN", "program": "our DFT code", "known_error": "On alloys and other crystals with few anions or none in our tests, it missed measured formation enthalpies by 0.05 eV per atom and volumes by 1.5% on average. Its competing phases and elements may have used any of our builds. Put on one zero, their energies agreed within 0.13 meV per atom in nine of ten, but about one magnetic run in fifty ended in another state."}, "notes": ["A learned potential took the relaxation's first steps, and DFT finished it. No distortion of lower symmetry was looked for, except any that an order of spins or orbitals brings, so the crystal may be unstable against one.", "The values with spin–orbit coupling rest on a further run, with no atom moved. All the others leave it out. In our tests on six compounds, our DFT code and VASP differed by 0.01 eV per atom on average in the coupling's effect on the formation energy.", "The hull is built from a list of measured and predicted phases of these elements, in the same method. Most of those were relaxed by a learned potential and then loosely by DFT, which in a few left the potential's cell as it was.", "In our tests the cohesive energies of 22 transition metals missed by 0.4 eV per atom on average, and a compound carries its elements' errors in proportion.", "The states at the Fermi level are averaged over about 0.1 eV.", "A label such as Ca1 counts that element's sites, in the structure's order.", "The formation energy is relative to fcc Sr (ferromagnetic in r²SCAN, unlike the real metal; the moments lower that metal by about 8 meV per Sr atom), fcc Ca and fcc Pt.", "Our list of phases has no other structure of this formula, so none was compared."], "structure": {"cell": {"a": 4.985, "c": 7.005}, "sites": [["Sr", "1a", 0, 0, 0], ["Ca", "1b", 0, 0, 0.5], ["Ca", "1c", 0.5, 0.5, 0], ["Ca", "1d", 0.5, 0.5, 0.5], ["Pt", "4i", 0, 0.5, 0.2643]], "relaxed_in": "r²SCAN", "before_relaxation": {"source": "a calculated one from the Alexandria database", "space_group": "P4/mmm", "cell": {"a": 4.989, "c": 7.15}, "sites": [["Sr", "1a", 0, 0, 0], ["Ca", "1b", 0, 0, 0.5], ["Ca", "1c", 0.5, 0.5, 0], ["Ca", "1d", 0.5, 0.5, 0.5], ["Pt", "4i", 0, 0.5, 0.2624]]}}, "values": {"formation_energy_eV_per_atom": -0.872, "energy_above_hull_meV_per_atom": 88, "cohesive_energy_eV_per_atom": 4.72, "band_gap_eV": 0.0, "states_at_fermi_level_per_eV_per_atom": 0.23, "unenhanced_sommerfeld_coefficient_mJ_per_K2_per_mol_of_atoms": 0.53, "density_g_per_cm3": 9.43, "volume_Å3_per_atom": 21.76, "magnetic_order": "none", "formation_energy_with_spin_orbit_eV_per_atom": -0.801, "band_gap_with_spin_orbit_eV": 0.0, "states_at_fermi_level_with_spin_orbit_per_eV_per_atom": 0.24, "dimensions_of_bonding": 3, "is_polar": false, "nearest_neighbours_Å": {"Ca–Pt": 2.99, "Sr–Pt": 3.1}, "neighbours": {"Sr": "8 Pt at 3.10 Å and 6 Ca (2 at 3.50 and 4 at 3.53 Å)", "Ca1": "8 Pt at 2.99 Å and 2 Sr at 3.50 Å", "Ca2": "8 Pt at 3.10 Å, 2 Ca at 3.50 Å and 4 Sr at 3.53 Å", "Ca3": "8 Pt at 2.99 Å and 6 Ca (2 at 3.50 and 4 at 3.53 Å)", "Pt": "6 Ca (4 at 2.99 and 2 at 3.10 Å), 2 Sr at 3.10 Å and 5 Pt (1 at 3.30 and 4 at 3.53 Å)"}, "lowest_mixture_of_other_formulas": [{"formula": "Sr2Ca3Pt4", "space_group": "P2_1/c", "share_of_atoms": 0.562, "formation_energy_eV_per_atom": -0.931, "structure_is_from": "Alexandria"}, {"formula": "Ca2Pt3", "space_group": "Immm", "share_of_atoms": 0.312, "formation_energy_eV_per_atom": -1.006, "structure_is_from": "Alexandria"}, {"formula": "CaPt", "space_group": "P6_3/mmc", "share_of_atoms": 0.125, "formation_energy_eV_per_atom": -0.971, "structure_is_by_analogy": true}], "energy_above_that_mixture_meV_per_atom": 88}, "notes_on_the_results": {"notes": ["No lower state came from starting with parallel spins.", "Its electrons could fill whole bands, but these overlap the next by at least 0.70 eV."]}, "run_times": {"relaxation_and_ground_state": ["The learned potential PET-MAD, first guess at the structure, which DFT may not use (8 atoms): 15 s on 4 vCPUs (AMD EPYC).", "Our DFT code, r²SCAN single point, 5 runs (8 atoms): from 8 s (245 k-points, light settings) to 24 s (490 k-points) on 4 vCPUs (Intel Xeon), summing to 79 s.", "Our DFT code, r²SCAN relaxation (8 atoms, 216 k-points, 4 steps): 27 s on 4 vCPUs (Intel Xeon).", "Our DFT code, r²SCAN single point with band energies, 2 runs (8 atoms, 256 k-points): 5 s (bands at 144 k-points) and 13 s (bands at 416 k-points) on 16 vCPUs (Intel Xeon).", "Our DFT code, r²SCAN single point with band energies, 2 runs (8 atoms, 256 k-points): 14 s (bands at 12 k-points) and 25 s (bands at 33 k-points) on 4 vCPUs (Intel Xeon).", "Our DFT code, r²SCAN single point with density of states (8 atoms, 108 k-points, 864-point k-mesh for the density of states): 19 s on 4 vCPUs (Intel Xeon).", "Our DFT code, r²SCAN+SOC single point with density of states (8 atoms, 108 k-points, 864-point k-mesh for the density of states): 31 s on 16 vCPUs (Intel Xeon).", "Together these used 25 vCPU-minutes."]}}